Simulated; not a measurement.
{"formula": "Sc3RuAl3Sn2", "space_group": "P-62m", "property": "relaxed structure and formation energy", "method": {"name": "r²SCAN", "program": "dft", "known_error": "On alloys and other crystals with few anions or none in our tests, it missed measured formation enthalpies by 0.05 eV per atom and volumes by 1.5% on average. Its competing phases and elements may have used any of our builds. Put on one zero, their energies agreed within 0.13 meV per atom in nine of ten, but about one magnetic run in fifty ended in another state."}, "notes": ["A learned potential took the relaxation's first steps, and DFT finished it. No distortion of lower symmetry was looked for, except any that an order of spins or orbitals brings, so the crystal may be unstable against one.", "The values with spin–orbit coupling rest on a further run, with no atom moved. All the others leave it out.", "The hull is built from a list of measured and predicted phases of these elements, in the same method. Most of those were relaxed by a learned potential and then loosely by DFT, which in a few left the potential's cell as it was.", "In our tests the cohesive energies of 22 transition metals missed by 0.4 eV per atom on average, and a compound carries its elements' errors in proportion.", "The states at the Fermi level are averaged over about 0.1 eV.", "The formation energy is relative to hcp Sc (ferromagnetic in r²SCAN, unlike the real metal; the moments lower that metal by about 40 meV per Sc atom), hcp Ru, fcc Al and grey Sn.", "Our list of phases has no other structure of this formula, so none was compared.", "r²SCAN puts grey tin, the reference for Sn, about 0.1 eV per atom too far below white tin, the metal (against the real difference in Mehl et al., arXiv:2010.07168). So a metal's formation energy can be about 0.1 eV too high for each Sn atom, as our fit to measured intermetallics also finds, with a wide scatter. That changes its energy above the hull only where elemental Sn is a competing phase."], "structure": {"cell": {"a": 6.974, "c": 4.185}, "sites": [["Sc", "3f", 0.3942, 0, 0], ["Ru", "1a", 0, 0, 0], ["Al", "3g", 0.7773, 0, 0.5], ["Sn", "2d", "1/3", "2/3", 0.5]], "relaxed_in": "r²SCAN", "before_relaxation": {"source": "a calculated one from the Alexandria database", "space_group": "P-62m", "cell": {"a": 6.989, "c": 4.197}, "sites": [["Sc", "3f", 0.3961, 0, 0], ["Ru", "1a", 0, 0, 0], ["Al", "3g", 0.7763, 0, 0.5], ["Sn", "2d", "1/3", "2/3", 0.5]]}}, "values": {"formation_energy_eV_per_atom": -0.68, "energy_above_hull_meV_per_atom": 33, "cohesive_energy_eV_per_atom": 4.64, "band_gap_eV": 0.0, "states_at_fermi_level_per_eV_per_atom": 0.28, "unenhanced_sommerfeld_coefficient_mJ_per_K2_per_mol_of_atoms": 0.67, "density_g_per_cm3": 5.22, "volume_Å3_per_atom": 19.58, "magnetic_order": "none", "formation_energy_with_spin_orbit_eV_per_atom": -0.681, "band_gap_with_spin_orbit_eV": 0.0, "states_at_fermi_level_with_spin_orbit_per_eV_per_atom": 0.28, "dimensions_of_bonding": 3, "is_polar": false, "nearest_neighbours_Å": {"Ru–Al": 2.61, "Sc–Ru": 2.75, "Al–Sn": 2.79}, "neighbours": {"Sc": "1 Ru at 2.75 Å, 4 Sn at 3.00 Å and 6 Al (4 at 3.17 and 2 at 3.39 Å)", "Ru": "6 Al at 2.61 Å and 3 Sc at 2.75 Å", "Al": "2 Ru at 2.61 Å, 2 Al at 2.69 Å, 2 Sn at 2.79 Å and 6 Sc (4 at 3.17 and 2 at 3.39 Å)", "Sn": "3 Al at 2.79 Å and 6 Sc at 3.00 Å"}, "shortest_distances_of_other_pairs_Å": {"Sc–Sc": 3.71}, "lowest_mixture_of_other_formulas": [{"formula": "Sc11Al2Sn8", "space_group": "I4/mmm", "share_of_atoms": 0.583, "formation_energy_eV_per_atom": -0.707, "structure_is_by_analogy": true}, {"formula": "RuAl2", "space_group": "Fddd", "share_of_atoms": 0.333, "formation_energy_eV_per_atom": -0.769, "structure_is_from": "the Materials Project"}, {"formula": "ScAl2", "space_group": "Fd-3m", "share_of_atoms": 0.083, "formation_energy_eV_per_atom": -0.53, "structure_is_from": "the Materials Project"}], "energy_above_that_mixture_meV_per_atom": 33}, "notes_on_the_results": {"notes": ["No lower state came from starting with parallel spins.", "It has no gap, as the valence and conduction bands overlap, by at least 0.28 eV.", "With spin–orbit coupling it has no gap, as the valence and conduction bands overlap by at least 0.32 eV. Without it there is none, as they overlap by at least 0.28 eV. The two overlaps come from different k-points, so a change in them needn't all be the coupling's."]}, "run_times": {"relaxation_and_ground_state": ["The learned potential PET-MAD, first guess at the structure, which DFT may not use (9 atoms): 12 s on 4 vCPUs (AMD EPYC).", "r²SCAN single point, 5 runs (9 atoms): from 8 s (225 k-points, light settings) to 17 s (588 k-points) on 4 vCPUs (AMD EPYC), summing to 68 s.", "r²SCAN relaxation (9 atoms, 243 k-points, 4 steps): 15 s on 4 vCPUs (AMD EPYC).", "r²SCAN single point with band energies, 2 runs (9 atoms, 360 k-points): 10 s (bands at 134 k-points) and 14 s (bands at 364 k-points) on 16 vCPUs (AMD EPYC).", "r²SCAN single point with band energies (9 atoms, 360 k-points, bands at 28 k-points): 17 s on 4 vCPUs (AMD EPYC).", "r²SCAN single point with density of states (9 atoms, 175 k-points, 1,400-point k-mesh for the density of states): 15 s on 4 vCPUs (AMD EPYC).", "r²SCAN+SOC single point with density of states (9 atoms, 175 k-points, 1,400-point k-mesh for the density of states): 24 s on 16 vCPUs (AMD EPYC).", "r²SCAN+SOC single point with band energies (9 atoms, 175 k-points, bands at 11 k-points): 12 s on 16 vCPUs (AMD EPYC).", "Together these used 24 vCPU-minutes."]}}